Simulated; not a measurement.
{"formula": "Sc2ZrP", "space_group": "Cmcm", "property": "plasma frequency and Fermi velocity", "method": {"name": "r²SCAN", "program": "The DFT code and BoltzTraP2 26.3.1", "known_error": "In our tests on 28 metals, its plasma frequencies missed the measured ones by 13% in the median and were mostly too high, most of all in the magnets Fe and FeSn, at 1.7 and 2.6 times the measured."}, "notes": ["BoltzTraP2 interpolated the bands from 495 irreducible k-points. The sums over the Fermi surface are at 300 K, without spin–orbit coupling. The plasma frequency is Drude's, unscreened. All electrons are taken to have one mean free path λ, which isn't calculated. Correlations that make electrons heavier are left out.", "These are the figures of the magnetic order that is given, and can change much with that order."], "caution": "The crystal's structure or ground state is in some doubt; see the notes after the results.", "structure": {"cell": {"a": 3.643, "b": 10.575, "c": 8.324}, "sites": [["Sc", "8f", 0, 0.1408, 0.048], ["Zr", "4c", 0, 0.4356, 0.25], ["P", "4c", 0, 0.7416, 0.25]], "relaxed_in": "r²SCAN", "starting_structure": "a calculated one from the Alexandria database"}, "values": {"plasma_frequency_eV": 1.79, "rms_fermi_velocity_1e5_m_per_s": 2.12, "resistivity_times_mean_free_path_1e-16_ohm_m2": 36.0, "lowest_plasma_frequency_eV": 0.96, "highest_plasma_frequency_eV": 2.62, "resistivity_times_mean_free_path_along_best_axis_1e-16_ohm_m2": 17.7, "resistivity_times_mean_free_path_along_worst_axis_1e-16_ohm_m2": 105}, "ground_state": {"method": "r²SCAN", "program": "dft", "energy_above_hull_meV_per_atom": 17, "magnetic_order": "antiferromagnetic"}, "notes_on_the_results": {"notes": ["The plasma frequency is 2.62 eV along c, 1.33 along a and 0.96 along b, with a root mean square of 1.79. On their own k-mesh, these sums have 0.54 states per eV and atom at the Fermi level.", "The resistivity times λ is 17.7 × 10⁻¹⁶ Ω m² along c, 58.1 along a and 105 along b, with a harmonic mean of 36.0.", "The remaining notes are on the crystal's structure and ground state.", "Only some starts reach its moments, and DFT often gives such a metal moments that the real one lacks, so this one's may not be real."]}, "run_times": {"this_property": ["r²SCAN single point with band energies, 5 runs (16 atoms, 288 k-points, spin-polarised): from 76 s (bands at 80 k-points) to 2.2 min (bands at 320 k-points) on 16 vCPUs (AMD EPYC), summing to 8.7 min.", "BoltzTraP2, band interpolation and Boltzmann transport, 3 runs (16 atoms, 20 bands): from 5 s (80 irreducible k-points) to 5 s (495 irreducible k-points) on 4 vCPUs (AMD EPYC), summing to 15 s.", "Together these used 2.3 vCPU-hours."]}}